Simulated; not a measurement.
{"material": "amorphous SiO₂/largely crystalline HfO₂ with an oxide layer of 75% Li and 25% Ga", "family": "dipole layers between amorphous silica and largely crystalline hafnia", "design": {"dopant": "Li", "codopant": "Ga", "share": 25}, "added_cations_1e14_per_cm2": {"Ga": 1.81, "Li": 5.44}, "method": "Learned potentials made this structure. NEP89 quenched the two films, and PET-MAD relaxed them, and then, with every mass set to 25 u, melted the middle of the stack at 5000 K, held it at 3200 K for 4.5 ps, cooled it to 1400 K in 9 ps and then to 100 K, and relaxed it. r²SCAN at 500 eV (PAW, Γ point, dipole correction) then relaxed it for up to 12 steps, towards 0.12 eV/Å. Atoms tagged 0 stayed where the potentials put them, and those tagged 2 moved as one body. The undoped stacks' and crystalline oxides' values were calculated beforehand in the DFT code, with the same PAW files. A threshold shift is the vacuum step of a blank, which is the same stack with a layer of HfO₂, less this stack's.", "check_against_measurements": "This method missed its check: for six elements, differences between mean shifts were 0.32 V off, where 0.25 was allowed and predicting no change gives 0.44. That supports a large change's direction, and not its size. The other quantities are unchecked. No measured shift was compared for Ga. No measured shift was compared for Li.", "limits": "There is no silicon channel, gate metal or fixed charge, and the layer was put at the interface by hand. The potentials have no explicit long-range electrostatics. PET-MAD's energies favour large dipoles more than r²SCAN's do, so it probably exaggerates differences between layers. The slab's free faces can set its gap. The melt's height is fixed by an assumed volume for each oxide, which the added thickness mostly repeats.", "note": "This is one small glass. Its step scatters from glass to glass by 0.6 to 1.2 V, depending on the layer, so only the mean of many is a prediction. A state's shares are as the DFT code divides it among the atoms, and another division would give other shares.", "zero_of_the_shifts": "The blank only adds HfO₂ to HfO₂, which should shift nothing, yet its vacuum step lies 0.26 ± 0.05 V from that of the stack with no layer, for an unknown cause. So the zero of these shifts is unsure by about that much, and those from the blank were mostly more negative than the measured ones.", "threshold_shift_of_all_cells_V": {"mean": -0.715, "standard_error": 0.075, "cells": 126, "mean_from_the_stack_with_no_layer": -0.449}, "r2SCAN": {"vacuum_step_hafnia_less_silica_eV": -1.539, "slab_gap_eV": 4.383, "highest_filled_state_shares": {"Si": 0.01, "O": 0.95, "Hf": 0.04, "Li": 0.0, "Ga": 0.0}, "lowest_empty_state_shares": {"Si": 0.0, "O": 0.4, "Hf": 0.59, "Li": 0.01, "Ga": 0.0}, "threshold_shift_V": -0.062, "largest_force_left_eV_per_angstrom": 0.065, "dopants": {"Ga": {"effective_coordination_number": 3.96, "oxygen_bond_angstrom": 1.845, "share_of_its_oxygens_on_Si": 0.62, "share_of_its_oxygens_on_Hf": 0.5}, "Li": {"effective_coordination_number": 3.38, "oxygen_bond_angstrom": 2.02, "share_of_its_oxygens_on_Si": 0.42, "share_of_its_oxygens_on_Hf": 0.74}}, "Si_O_Si_bridges": 42, "oxygens_on_one_Si": 12, "O_O_bonds": 0}, "structure_from_the_learned_potentials": {"cell_angstrom": [10.5, 10.5, 28.0], "elements": "Si Si Si Si O Si O O O O O O O O Si O Si O O O O Si Si O Si O Si Si O Si O Si O O Si O O Si Si O Si O O O Si O Si O O O O O O O O Si O O O Si O O O O O O Si O O O Si O O O O Hf Hf Hf O O Hf O Hf O Hf O O Hf O O Hf Hf O O Hf Hf O O Hf Hf O O O O Hf O O Hf O Hf O O Hf O O O O O O O Hf O O O O Hf Hf O O O O O Hf Hf O O O O O O O O Hf Hf Li O O O O O Li Li Li Li Ga Ga Li O", "tags": "10110101010010101001100110010000001010010001110011011111001011010101111012222222211112211112212111111122111221212121221211121121221112221212222211111111111111", "positions_angstrom": [[5.348, 10.063, 12.005], [0.029, 0.477, 6.38], [5.615, 2.662, 12.366], [1.311, 1.091, 10.012], [0.359, 4.674, 5.741], [9.138, 2.476, 11.027], [9.82, 3.483, 7.763], [8.092, 1.32, 11.466], [0.684, 6.24, 7.951], [6.911, 9.446, 12.025], [0.181, 1.954, 5.729], [3.672, 9.9, 8.032], [0.21, 7.397, 10.232], [10.15, 7.222, 5.752], [4.599, 3.889, 9.705], [7.643, 7.976, 5.83], [10.378, 6.059, 9.335], [6.54, 6.491, 7.628], [8.519, 3.264, 5.46], [4.83, 10.162, 10.46], [4.124, 6.086, 14.994], [5.299, 6.483, 8.64], [2.772, 0.63, 7.431], [1.832, 4.175, 12.626], [8.294, 10.219, 11.515], [7.267, 3.893, 7.682], [9.726, 9.904, 8.901], [1.939, 4.867, 11.128], [4.418, 3.445, 8.131], [9.18, 8.419, 6.256], [9.658, 9.838, 5.581], [4.358, 3.107, 6.561], [4.987, 6.878, 5.549], [2.139, 1.494, 8.659], [8.535, 3.178, 13.628], [1.559, 10.446, 6.589], [5.898, 5.206, 16.809], [0.732, 6.16, 6.321], [6.57, 6.749, 6.04], [5.146, 7.958, 9.268], [3.713, 6.039, 6.212], [9.44, 8.628, 7.876], [3.912, 6.239, 7.816], [5.533, 1.063, 12.602], [4.067, 9.153, 9.444], [2.341, 6.395, 11.428], [8.556, 4.02, 8.637], [9.779, 0.637, 7.825], [5.444, 2.967, 10.752], [8.629, 4.43, 14.604], [2.232, 6.563, 5.819], [0.039, 2.03, 10.372], [5.384, 5.319, 9.743], [1.352, 8.594, 12.406], [8.242, 3.222, 9.941], [1.609, 7.808, 11.03], [7.074, 5.351, 5.389], [8.817, 5.601, 8.96], [9.39, 3.466, 12.262], [9.993, 3.36, 6.152], [0.578, 4.864, 10.232], [2.334, 1.18, 11.259], [3.708, 4.437, 5.864], [0.628, 10.114, 9.722], [3.584, 1.677, 6.472], [1.443, 3.475, 15.364], [7.146, 3.866, 6.058], [3.092, 4.047, 10.33], [2.714, 8.581, 10.128], [8.521, 9.802, 9.955], [5.578, 6.389, 15.667], [5.812, 2.971, 5.827], [0.69, 0.224, 18.884], [0.63, 6.557, 22.558], [7.634, 6.556, 22.551], [4.134, 10.438, 21.08], [5.883, 2.602, 22.181], [7.633, 10.44, 21.082], [5.883, 4.073, 20.788], [9.385, 6.601, 20.595], [9.382, 2.602, 22.187], [0.64, 6.257, 14.803], [2.248, 5.24, 14.723], [10.152, 2.291, 16.912], [0.853, 9.478, 17.141], [5.884, 6.6, 20.595], [9.384, 4.073, 20.797], [5.861, 1.324, 18.385], [0.461, 9.776, 15.087], [4.087, 5.798, 18.893], [9.019, 6.296, 15.071], [7.634, 5.188, 21.078], [7.629, 3.75, 22.608], [0.58, 5.463, 18.936], [0.633, 5.19, 21.083], [0.603, 1.461, 15.132], [2.161, 1.232, 13.879], [7.594, 0.024, 18.978], [0.629, 4.086, 17.214], [2.604, 1.436, 18.461], [4.307, 2.5, 17.926], [5.993, 10.454, 16.9], [2.38, 1.353, 20.598], [2.382, 9.326, 20.797], [9.226, 1.292, 18.409], [4.26, 3.18, 13.101], [4.313, 9.438, 13.023], [0.631, 10.44, 21.084], [5.885, 1.35, 20.598], [6.007, 6.442, 18.498], [2.379, 6.604, 20.6], [1.561, 3.062, 18.562], [4.133, 5.188, 21.079], [5.634, 7.686, 16.831], [4.135, 6.555, 22.553], [6.839, 6.656, 14.705], [9.382, 9.324, 20.792], [4.134, 3.748, 22.606], [4.163, 0.097, 18.974], [5.884, 9.322, 20.791], [7.518, 9.19, 17.323], [7.562, 2.419, 18.089], [7.616, 5.319, 18.955], [0.632, 1.307, 22.558], [9.42, 5.205, 16.989], [9.271, 6.642, 18.435], [2.383, 2.602, 22.184], [9.54, 10.043, 12.456], [7.632, 8.998, 22.608], [0.63, 9.0, 22.609], [2.623, 8.416, 17.411], [2.262, 5.398, 16.863], [2.218, 6.739, 18.423], [2.382, 7.852, 22.185], [4.134, 8.997, 22.607], [0.633, 3.75, 22.611], [0.375, 7.894, 18.355], [7.633, 1.307, 22.557], [1.961, 0.685, 16.692], [4.132, 1.306, 22.552], [2.383, 4.074, 20.794], [9.382, 1.353, 20.601], [5.883, 7.85, 22.181], [9.382, 7.851, 22.181], [7.258, 7.884, 13.28], [7.495, 7.868, 18.801], [8.733, 7.64, 16.61], [6.948, 3.131, 13.157], [9.1, 7.625, 13.63], [9.275, 10.214, 17.129], [7.659, 4.137, 17.303], [4.171, 0.503, 14.161], [4.123, 4.334, 17.487], [4.358, 9.267, 17.296], [2.636, 2.449, 12.604], [10.402, 8.876, 13.523], [2.528, 10.058, 12.587], [9.339, 1.918, 14.29]]}, "structure_after_r2SCAN": {"cell_angstrom": [10.5, 10.5, 28.0], "elements": "Si Si Si Si O Si O O O O O O O O Si O Si O O O O Si Si O Si O Si Si O Si O Si O O Si O O Si Si O Si O O O Si O Si O O O O O O O O Si O O O Si O O O O O O Si O O O Si O O O O Hf Hf Hf O O Hf O Hf O Hf O O Hf O O Hf Hf O O Hf Hf O O Hf Hf O O O O Hf O O Hf O Hf O O Hf O O O O O O O Hf O O O O Hf Hf O O O O O Hf Hf O O O O O O O O Hf Hf Li O O O O O Li Li Li Li Ga Ga Li O", "tags": "10110101010010101001100110010000001010010001110011011111001011010101111012222222211112211112212111111122111221212121221211121121221112221212222211111111111111", "positions_angstrom": [[5.264, 10.011, 11.984], [0.029, 0.477, 6.38], [5.481, 2.588, 12.334], [1.288, 1.072, 9.993], [0.359, 4.674, 5.741], [9.093, 2.423, 11.002], [9.82, 3.483, 7.763], [8.038, 1.267, 11.422], [0.684, 6.24, 7.951], [6.822, 9.4, 11.962], [0.181, 1.954, 5.729], [3.672, 9.9, 8.032], [0.19, 7.367, 10.226], [10.15, 7.222, 5.752], [4.572, 3.881, 9.695], [7.643, 7.976, 5.83], [10.372, 6.039, 9.324], [6.54, 6.491, 7.628], [8.519, 3.264, 5.46], [4.747, 10.161, 10.45], [3.824, 5.93, 14.837], [5.299, 6.483, 8.64], [2.772, 0.63, 7.431], [1.72, 4.083, 12.576], [8.216, 10.161, 11.469], [7.267, 3.893, 7.682], [9.726, 9.904, 8.901], [1.896, 4.807, 11.101], [4.418, 3.445, 8.131], [9.18, 8.419, 6.256], [9.658, 9.838, 5.581], [4.358, 3.107, 6.561], [4.987, 6.878, 5.549], [2.139, 1.494, 8.659], [8.389, 3.03, 13.567], [1.559, 10.446, 6.589], [5.578, 4.993, 16.634], [0.732, 6.16, 6.321], [6.57, 6.749, 6.04], [5.133, 7.954, 9.276], [3.713, 6.039, 6.212], [9.44, 8.628, 7.876], [3.912, 6.239, 7.816], [5.434, 0.995, 12.61], [4.029, 9.129, 9.436], [2.309, 6.326, 11.422], [8.556, 4.02, 8.637], [9.779, 0.637, 7.825], [5.368, 2.91, 10.726], [8.461, 4.247, 14.581], [2.232, 6.563, 5.819], [0.004, 1.994, 10.354], [5.372, 5.309, 9.744], [1.272, 8.492, 12.408], [8.221, 3.217, 9.934], [1.588, 7.742, 11.026], [7.074, 5.351, 5.389], [8.817, 5.601, 8.96], [9.321, 3.382, 12.266], [9.993, 3.36, 6.152], [0.544, 4.821, 10.201], [2.289, 1.122, 11.25], [3.708, 4.437, 5.864], [0.626, 10.088, 9.712], [3.584, 1.677, 6.472], [1.124, 3.3, 15.224], [7.146, 3.866, 6.058], [3.061, 4.032, 10.298], [2.687, 8.525, 10.122], [8.486, 9.784, 9.909], [5.284, 6.196, 15.508], [5.812, 2.971, 5.827], [0.336, -0.024, 18.752], [0.276, 6.295, 22.412], [7.279, 6.295, 22.405], [3.779, 10.176, 20.935], [5.528, 2.341, 22.035], [7.278, 10.178, 20.936], [5.528, 3.811, 20.643], [9.031, 6.34, 20.45], [9.028, 2.34, 22.042], [0.366, 6.16, 14.691], [1.945, 5.099, 14.624], [9.824, 2.069, 16.779], [0.517, 9.231, 17.028], [5.53, 6.339, 20.45], [9.029, 3.811, 20.651], [5.518, 1.084, 18.239], [0.19, 9.569, 14.988], [3.75, 5.547, 18.752], [8.733, 6.153, 14.935], [7.279, 4.926, 20.932], [7.274, 3.488, 22.463], [0.238, 5.22, 18.802], [0.279, 4.928, 20.938], [0.373, 1.251, 15.028], [2.015, 1.092, 13.856], [7.23, -0.226, 18.83], [0.291, 3.865, 17.071], [2.269, 1.217, 18.343], [3.966, 2.27, 17.801], [5.646, 10.246, 16.724], [2.025, 1.092, 20.453], [2.027, 9.064, 20.651], [8.882, 1.052, 18.252], [4.132, 3.091, 13.076], [4.241, 9.34, 12.986], [0.276, 10.178, 20.938], [5.53, 1.088, 20.452], [5.672, 6.195, 18.348], [2.025, 6.342, 20.454], [1.209, 2.826, 18.417], [3.778, 4.927, 20.934], [5.328, 7.469, 16.676], [3.78, 6.293, 22.408], [6.562, 6.459, 14.555], [9.028, 9.063, 20.646], [3.779, 3.486, 22.461], [3.824, -0.153, 18.829], [5.529, 9.06, 20.646], [7.164, 8.965, 17.175], [7.218, 2.178, 17.949], [7.267, 5.069, 18.807], [0.278, 1.046, 22.413], [9.11, 5.027, 16.864], [8.93, 6.423, 18.306], [2.028, 2.34, 22.038], [9.463, 9.932, 12.392], [7.277, 8.737, 22.463], [0.275, 8.738, 22.464], [2.283, 8.17, 17.287], [1.941, 5.18, 16.737], [1.875, 6.496, 18.301], [2.027, 7.59, 22.039], [3.779, 8.735, 22.462], [0.279, 3.488, 22.465], [0.042, 7.656, 18.246], [7.279, 1.045, 22.412], [1.632, 0.452, 16.594], [3.778, 1.044, 22.407], [2.029, 3.813, 20.649], [9.028, 1.091, 20.456], [5.529, 7.589, 22.035], [9.027, 7.589, 22.036], [7.007, 7.671, 13.071], [7.148, 7.629, 18.651], [8.441, 7.459, 16.479], [6.821, 3.073, 13.077], [8.854, 7.451, 13.456], [8.925, 9.99, 16.986], [7.327, 3.903, 17.117], [4.091, 0.335, 14.206], [3.793, 4.106, 17.328], [3.996, 9.042, 17.133], [2.516, 2.345, 12.627], [10.216, 8.655, 13.412], [2.415, 9.98, 12.582], [9.109, 1.712, 14.182]]}, "run_times": ["melt and quench of 2 cells with the learned potential PET-MAD, 64 runs (158 atoms): 2,067 to 6,569 s each on 4 vCPUs (AMD EPYC, Intel Xeon).", "r²SCAN relaxation, 126 runs (158 atoms): 96 to 869 s each on 16 vCPUs (AMD EPYC, Intel Xeon).", "HSE06 single point, 4 runs (158 atoms): 362 to 880 s each on 16 vCPUs (AMD EPYC, Intel Xeon)."]}